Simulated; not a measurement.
{"formula": "Cu2VO5", "space_group": "Pnnm", "property": "phonon spectrum", "method": {"name": "harmonic phonons by finite displacements in r²SCAN", "program": "Our DFT code for the forces and phonopy 4.13 for the interpolation, with our own scripts for the force constants and sums", "known_error": "In our tests of r²SCAN, 11 of 136 crystals with a measured structure had an imaginary mode, and in 7 crystals whose lowest mode was at 20i to 73i cm⁻¹, VASP's lay within 9 cm⁻¹ of it."}, "notes": ["The force constants are from frozen waves at 8 distinct wavevectors, on a superlattice that is at least 11 Å across.", "The LO–TO splitting is from Born charges and ε∞ found by perturbation theory in our DFT code with PBEsol+U, on the crystal as relaxed in PBEsol+U, with a U of 7 eV on Cu and 2.4 eV on V, so the longitudinal modes and the highest frequency are less sure than the rest.", "The zone's boundary is listed only where a wave doubles the cell.", "The dispersion's lines are in the reciprocal axes of the conventional cell, and run from Γ up to the wave that doubles the primitive cell. A point with * is interpolated, which is least sure for the lowest branches, and can make a real mode imaginary. At ζ = 0 the longitudinal modes have their shift for that direction. Only the lowest and the highest modes are listed, and … stands for the rest.", "A negative frequency is an imaginary one.", "Wavevectors q are in the reciprocal axes of the conventional cell.", "The remaining notes are on the crystal's structure and ground state.", "r²SCAN can choose the wrong magnetic order, or give one to a crystal that really has none."], "caution": "Some of these results are doubtful; see the notes after them.", "values": {"has_imaginary_modes": true, "most_imaginary_frequency_cm-1": -109, "most_imaginary_at": "Γ", "highest_frequency_cm-1": 905, "optical_frequencies_at_gamma_cm-1": [-109, -41, 36, 37, 80, 81, 90, 91, 94, 95, 108, 117, 119, 124, 125, 131, 137, 146, 152, 154, 164, 166, 168, 188, 190, 196, 204, 215, 221, 226, 230, 235, 236, 239, 246, 254, 255, 256, 267, 271, 272, 284, 287, 298, 303, 310, 312, 315, 322, 346, 346, 359, 360, 369, 371, 380, 396, 402, 421, 427, 432, 453, 458, 462, 464, 465, 486, 513, 524, 573, 574, 596, 600, 624, 624, 633, 636, 682, 689, 725, 737, 746, 770, 774, 811, 817, 820, 829, 837, 891, 893, 901, 905], "frequencies_at_zone_boundary_cm-1": {"q = (0, 1/2, 0)": [-98, -98, 37, 37, 60, 60, 74, 74, 74, 74, 93, 93, 108, 108, 111, 111, 125, 125, 129, 129, 143, 143, 165, 165, 170, 170, 187, 187, 197, 197, 222, 222, 226, 226, 233, 233, 252, 252, 252, 252, 262, 262, 274, 274, 281, 281, 299, 299, 322, 322, 329, 329, 333, 333, 360, 360, 373, 373, 381, 381, 416, 416, 434, 434, 447, 447, 463, 463, 481, 481, 518, 518, 574, 574, 599, 599, 624, 624, 635, 635, 700, 700, 750, 750, 760, 760, 797, 797, 818, 818, 833, 833, 892, 892, 904, 904], "q = (1/2, 1/2, 0)": [-84, -84, 48, 48, 62, 62, 66, 66, 76, 76, 89, 89, 104, 104, 124, 124, 125, 125, 129, 129, 144, 144, 150, 150, 173, 173, 182, 182, 192, 192, 225, 225, 231, 231, 236, 236, 245, 245, 247, 247, 262, 262, 279, 279, 286, 286, 300, 300, 308, 308, 325, 325, 348, 348, 357, 357, 384, 384, 387, 387, 400, 400, 435, 435, 458, 458, 464, 464, 500, 500, 519, 519, 574, 574, 594, 594, 624, 624, 635, 635, 701, 701, 712, 712, 766, 766, 767, 767, 825, 825, 827, 827, 897, 897, 898, 898], "q = (1/2, 0, 0)": [-84, -84, 45, 45, 65, 65, 72, 72, 79, 79, 81, 81, 111, 111, 114, 114, 124, 124, 129, 129, 136, 136, 154, 154, 173, 173, 188, 188, 201, 201, 218, 218, 222, 222, 235, 235, 242, 242, 255, 255, 265, 265, 281, 281, 293, 293, 296, 296, 305, 305, 330, 330, 333, 333, 364, 364, 376, 376, 392, 392, 402, 402, 429, 429, 464, 464, 464, 464, 497, 497, 519, 519, 574, 574, 595, 595, 624, 624, 635, 635, 687, 687, 726, 726, 755, 755, 776, 776, 823, 823, 829, 829, 896, 896, 900, 900], "q = (0, 0, 1/2)": [-62, -62, 74, 74, 90, 90, 93, 93, 107, 107, 117, 117, 141, 141, 143, 143, 153, 153, 156, 156, 156, 156, 161, 161, 166, 166, 187, 187, 198, 198, 213, 213, 232, 232, 242, 242, 245, 245, 257, 257, 262, 262, 278, 278, 291, 291, 301, 301, 313, 313, 330, 330, 341, 341, 342, 342, 360, 360, 362, 362, 405, 405, 419, 419, 453, 453, 470, 470, 502, 502, 544, 544, 549, 549, 596, 596, 625, 625, 652, 652, 683, 683, 728, 728, 739, 739, 772, 772, 873, 873, 875, 875, 881, 881, 894, 894], "q = (1/2, 1/2, 1/2)": [-53, -53, 80, 80, 88, 88, 94, 94, 106, 106, 124, 124, 128, 128, 131, 131, 148, 148, 150, 150, 161, 161, 173, 173, 178, 178, 190, 190, 201, 201, 214, 214, 223, 223, 228, 228, 248, 248, 249, 249, 266, 266, 286, 286, 290, 290, 304, 304, 322, 322, 331, 331, 333, 333, 352, 352, 352, 352, 361, 361, 407, 407, 416, 416, 456, 456, 488, 488, 501, 501, 544, 544, 552, 552, 591, 591, 624, 624, 650, 650, 686, 686, 710, 710, 747, 747, 753, 753, 871, 871, 872, 872, 885, 885, 890, 890], "q = (0, 1/2, 1/2)": [-45, -45, 50, 50, 76, 76, 91, 91, 114, 114, 124, 124, 124, 124, 145, 145, 152, 152, 154, 154, 159, 159, 164, 164, 184, 184, 185, 185, 201, 201, 218, 218, 222, 222, 242, 242, 245, 245, 255, 255, 255, 255, 282, 282, 291, 291, 301, 301, 313, 313, 326, 326, 341, 341, 346, 346, 360, 360, 363, 363, 408, 408, 415, 415, 454, 454, 470, 470, 501, 501, 544, 544, 550, 550, 596, 596, 624, 624, 652, 652, 685, 685, 718, 718, 748, 748, 770, 770, 872, 872, 876, 876, 885, 885, 890, 890], "q = (1/2, 0, 1/2)": [-39, -39, 65, 65, 82, 82, 98, 98, 106, 106, 123, 123, 132, 132, 135, 135, 141, 141, 151, 151, 167, 167, 172, 172, 181, 181, 182, 182, 210, 210, 213, 213, 216, 216, 221, 221, 254, 254, 258, 258, 261, 261, 291, 291, 291, 291, 301, 301, 324, 324, 327, 327, 337, 337, 350, 350, 352, 352, 353, 353, 407, 407, 421, 421, 454, 454, 488, 488, 501, 501, 544, 544, 552, 552, 591, 591, 625, 625, 650, 650, 685, 685, 723, 723, 730, 730, 759, 759, 870, 870, 871, 871, 887, 887, 890, 890]}, "dispersion_cm-1": {"(ζ, 0, 0)": {"ζ = 0": [-109, -41, 0, 0, 0, 36, 37, 80, 81, 90, 91, 95, 98, 108, 117, 119, 124, "…", 837, 892, 893, 901, 905], "ζ = 1/4*": [-102, -60, 25, 35, 48, 54, 57, 76, 76, 91, 93, 95, 98, 100, 102, "…", 835, 892, 897, 900, 903], "ζ = 1/2": [-84, -84, 45, 45, 65, 65, 72, 72, 79, 79, 81, 81, 111, 111, 114, 114, 124, 124, 129, 129, 136, 136, 153, 153, 173, 173, 188, 188, 201, 201, "…", 776, 776, 823, 823, 829, 829, 896, 896, 900, 900]}, "(0, ζ, 0)": {"ζ = 0": [-109, -41, 0, 0, 0, 36, 37, 80, 81, 91, 92, 94, 95, 108, 117, 119, 124, "…", 837, 891, 893, 903, 905], "ζ = 1/4*": [-107, -76, 23, 32, 39, 39, 73, 77, 83, 86, 89, 92, 95, 106, 117, "…", 836, 891, 893, 903, 905], "ζ = 1/2": [-98, -98, 37, 37, 60, 60, 74, 74, 75, 75, 93, 93, 108, 108, 111, 111, 125, 125, 129, 129, 143, 143, 165, 165, 170, 170, 187, 187, 197, 197, "…", 797, 797, 818, 818, 833, 833, 892, 892, 904, 904]}, "(0, 0, ζ)": {"ζ = 0": [-109, -41, 0, 0, 0, 37, 37, 80, 90, 91, 94, 95, 108, 117, 119, 124, 125, "…", 883, 891, 893, 901, 905], "ζ = 1/4*": [-89, -47, 36, 57, 59, 89, 91, 93, 99, 102, 104, 116, 124, 126, 130, "…", 884, 887, 893, 896, 901], "ζ = 1/2": [-62, -62, 74, 74, 89, 89, 93, 93, 107, 107, 117, 117, 141, 141, 143, 143, 153, 153, 156, 156, 157, 157, 161, 161, 166, 166, 187, 187, 198, 198, "…", 772, 772, 873, 873, 875, 875, 881, 881, 894, 894]}}, "density_of_states": {"bin_width_cm-1": 50, "percent_of_modes": [1, 7, 11, 10, 10, 8, 9, 5, 4, 6, 3, 4, 4, 2, 3, 3, 2, 6, 1], "percent_imaginary": 2.1}, "mean_frequency_cm-1": null, "zero_point_energy_meV_per_atom": null, "vibrational_entropy_J_per_K_mol_atoms": null, "isochoric_heat_capacity_J_per_K_mol_atoms": null}, "structure": {"cell": {"a": 8.072, "b": 9.13, "c": 5.629}, "sites": [["Cu", "4e", 0, 0, 0.248], ["Cu", "4g", 0.3557, 0.1005, 0], ["V", "4g", 0.2685, 0.7449, 0], ["O", "4g", 0.1259, 0.07, 0], ["O", "4g", 0.3705, 0.5712, 0], ["O", "4g", 0.4069, 0.8947, 0], ["O", "8h", 0.1501, 0.7548, 0.2415]], "relaxed_in": "r²SCAN", "starting_structure": "a calculated one from the Alexandria database"}, "ground_state": {"method": "r²SCAN", "program": "our DFT code", "energy_above_hull_meV_per_atom": 53, "magnetic_order": "antiferromagnetic"}, "notes_on_the_results": {"notes": ["There are imaginary modes at 8 of the 8 wavevectors that were calculated. The lowest calculated mode is 109i cm⁻¹ at Γ. It has 68% of its kinetic energy on O and 32% on Cu. O moves furthest. So the crystal would distort at 0 K, unless zero-point motion prevents it. Heat can make such a structure stable, which harmonic phonons can't show.", "The optical frequencies at Γ are without the shift of the longitudinal modes, which takes none above the highest.", "The sums over the modes don't count as values, since they need every mode to be real. With every imaginary mode, which is 2.1% of all, taken as a real one of the same size, the sums over the zone give a mean frequency of 373 cm⁻¹, a zero-point energy of 69.3 meV per atom, and at 298 K an entropy of 20.4 and a heat capacity of 18.7 J/(K·mol of atoms). The lowest gap in the spectrum runs from 435 to 447 cm⁻¹.", "The forces are those of its calculated antiferromagnetic order at 0 K.", "The remaining notes are on the crystal's structure and ground state.", "Without a U, the gap in r²SCAN of a compound with moments on an open d shell can be several times too narrow."]}, "run_times": {"this_property": ["Our DFT code, r²SCAN single point, 126 runs (spin-polarised): from 1.8 min (32 atoms, 192 k-points) to 9.9 min (64 atoms, 96 k-points) on 16 vCPUs, summing to 11 h.", "Our DFT code, PBEsol+U single point, 2 runs (32 atoms, 24 k-points, spin-polarised): 35 to 43 s each on 4 vCPUs (AMD EPYC).", "Our DFT code, PBEsol+U single point, 2 runs (32 atoms, spin-polarised): 42 s (96 k-points) and 42 s (90 k-points) on 16 vCPUs (AMD EPYC).", "Our DFT code, PBEsol+U search for the lowest filling of the orbitals (32 atoms, 8 k-points, spin-polarised, light settings): 9.2 min on 4 vCPUs (AMD EPYC).", "Our DFT code, PBEsol+U relaxation (32 atoms, 54 k-points, spin-polarised, 7 steps): 50 s on 16 vCPUs (AMD EPYC).", "Our DFT code, PBEsol+U single point with band energies, 3 runs (32 atoms, 90 k-points, spin-polarised): from 41 s (bands at 7 k-points) to 90 s (bands at 88 k-points) on 16 vCPUs (AMD EPYC), summing to 3.2 min.", "Our DFT code, PBEsol+U DFPT permittivity and Born charges with their ground state (32 atoms, 90 k-points, 360-point k-mesh for the field's response in a reduced basis, spin-polarised): 17 min on 32 vCPUs (AMD EPYC).", "phonopy, phonon spectrum and thermal properties from given force constants (32 atoms): 14 s on 4 vCPUs (Intel Xeon).", "phonopy, phonon density of states from given force constants (32 atoms): 2 s on 4 vCPUs (Intel Xeon).", "phonopy, phonon dispersion from given force constants (32 atoms): 2 s on 4 vCPUs (Intel Xeon).", "Together these used 190 vCPU-hours."]}}